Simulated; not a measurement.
{"formula": "Ba3SrIr", "space_group": "Cc", "property": "plasma frequency and Fermi velocity", "method": {"name": "r²SCAN+rVV10", "program": "The DFT code and BoltzTraP2 26.3.1", "known_error": "In our tests on 28 metals, its plasma frequencies missed the measured ones by 13% in the median and were mostly too high, most of all in the magnets Fe and FeSn, at 1.7 and 2.6 times the measured."}, "notes": ["BoltzTraP2 interpolated the bands from 905 irreducible k-points. The sums over the Fermi surface are at 300 K, without spin–orbit coupling. The plasma frequency is Drude's, unscreened. All electrons are taken to have one mean free path λ, which isn't calculated. Correlations that make electrons heavier are left out.", "These are the figures of the magnetic order that is given, and can change much with that order."], "caution": "The crystal's structure or ground state is in some doubt; see the notes after the results.", "structure": {"cell": {"a": 8.76, "b": 17.565, "c": 7.759, "beta": 124.01}, "sites": [["Ba", "4a", 0, 0.0662, 0], ["Ba", "4a", 0.004, 0.1952, 0.5302], ["Ba", "4a", 0.4839, 0.1904, 0.4692], ["Sr", "4a", 0.4808, 0.0657, 1.0001], ["Ir", "4a", 0.2349, 0.1801, 0.9989]], "relaxed_in": "r²SCAN+rVV10", "starting_structure": "a calculated one from the Alexandria database"}, "values": {"plasma_frequency_eV": 1.84, "rms_fermi_velocity_1e5_m_per_s": 2.95, "resistivity_times_mean_free_path_1e-16_ohm_m2": 46.0, "lowest_plasma_frequency_eV": 1.27, "highest_plasma_frequency_eV": 2.16, "resistivity_times_mean_free_path_along_best_axis_1e-16_ohm_m2": 34.3, "resistivity_times_mean_free_path_along_worst_axis_1e-16_ohm_m2": 85.9, "spin_polarisation_of_current_percent": -3}, "ground_state": {"method": "r²SCAN+rVV10", "program": "dft", "energy_above_hull_meV_per_atom": 14, "magnetic_order": "ferromagnetic", "kind_of_order_is_decided_in_this_method": false}, "notes_on_the_results": {"notes": ["The plasma frequency is 2.16 eV at 16° from c, 1.96 at 16° from the normal to the bc plane and 1.27 along b, with a root mean square of 1.84.", "The resistivity times λ is 34.3 × 10⁻¹⁶ Ω m² at 2° from c, 41.0 at 2° from the normal to the bc plane and 85.9 along b, with a harmonic mean of 46.0.", "The mean plasma frequency is 1.28 eV for the majority spin and 1.32 eV for the minority spin, which add in squares. In these sums the two spins have 0.37 and 0.37 states per eV and atom, with root-mean-square velocities of 2.90 and 2.99 × 10⁵ m/s. With one relaxation time, the current's spin polarisation is 3%, in favour of the minority spin.", "The remaining notes are on the crystal's structure and ground state.", "The magnetic order is undecided, since no order with opposed spins was tried. DFT often gives a metal weak moments that the real one lacks, so this one's may not be real."]}, "run_times": {"this_property": ["r²SCAN+rVV10 single point with band energies, 8 runs (10 atoms, 180 k-points, spin-polarised): from 2.5 min (bands at 53 k-points) to 4.2 min (bands at 320 k-points) on 16 vCPUs (AMD EPYC), summing to 28 min.", "BoltzTraP2, band interpolation and Boltzmann transport, 4 runs (10 atoms, 14 bands): from 3 s (53 irreducible k-points) to 9 s (905 irreducible k-points) on 4 vCPUs (AMD EPYC), summing to 19 s.", "Together these used 7.5 vCPU-hours."]}}